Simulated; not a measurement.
{"formula": "V3Ir", "space_group": "Pm-3n", "property": "relaxed structure and ground state", "method": {"name": "vdW-DF-cx", "program": "VASP 6.6.1", "in_general": "The crystal is relaxed with density functional theory in VASP, a plane-wave PAW code, using vdW-DF-cx, a nonlocal van der Waals functional, with spin. DFT starts from a learned potential's guess (PET-MAD or PET-OMat) where that lies near the starting structure, and from the starting structure too where the guess goes far. A few collinear magnetic orders are tried wherever a moment survives, and the relaxation keeps the starting symmetry unless such an order lowers it. All this is at 0 K, for perfectly ordered crystals, without zero-point energy, spin–orbit coupling or a Hubbard U. VASP gives the energies, forces and stresses, and our own optimiser moves the atoms and the cell, with the stress corrected for the finite cutoff."}, "structure": {"cell": {"a": 4.736}, "sites": [["V", "6c", 0.25, 0, 0.5], ["Ir", "2a", 0, 0, 0]], "relaxed_in": "vdW-DF-cx", "starting_structure": "a measured one from the Crystallography Open Database", "before_relaxation": {"space_group": "Pm-3n", "cell": {"a": 4.786}, "sites": [["V", "6c", 0.25, 0, 0.5], ["Ir", "2a", 0, 0, 0]]}}, "values": {"volume_Å3_per_atom": 13.27, "density_g_per_cm3": 10.79, "formation_energy_eV_per_atom": -0.501, "band_gap_eV": 0.0, "magnetic_order": "none"}, "measured": ["Measured at an unlisted temperature: a = 4.786 Å (Giessen et al., Journal of the Less-Common Metals 13, 62, 1967; COD 1523683). The relaxed volume is 3.1% smaller."], "notes_on_the_results": {"notes": ["Relaxed V₃Ir: space group Pm-3n, 8 atoms in the primitive cell, 13.27 Å³ per atom, 10.79 g/cm³", "Neighbours: V has 10 V (2 at 2.37 and 8 at 2.90 Å) and 4 Ir at 2.65 Å. Ir has 12 V at 2.65 Å [icosahedron].", "Formation energy: −0.501 eV per atom, from bcc V (space group Im-3m) and fcc Ir (space group Fm-3m).", "Magnetism: no moments. No lower state came from starting with parallel or opposed spins.", "Band gap (vdW-DF-cx): none, so it is a metal. The density of states at the Fermi level, averaged over about 0.1 eV, is 0.59 per eV per atom."]}, "run_times": {"this_calculation": ["VASP, vdW-DF-cx single point, 7 runs (8 atoms): from 35 s (54 k-points, spin-polarised, light settings) to 1.9 min (256 k-points, spin-polarised, light settings) on 16 vCPUs, summing to 8.0 min.", "VASP, vdW-DF-cx single point, 3 runs (16 atoms, 128 k-points, spin-polarised, light settings): 4.0 to 5.1 min each on 32 vCPUs, summing to 13 min.", "The learned potential PET-OMat, finite-difference Hessian to precondition DFT's relaxation (8 atoms): 13 s on 4 vCPUs (AMD EPYC).", "VASP, vdW-DF-cx relaxation (8 atoms, 256 k-points, 3 steps): 2.1 min on 16 vCPUs (AMD EPYC).", "VASP, vdW-DF-cx single point with band energies (8 atoms, 500 k-points, bands at 72 k-points): 96 s on 16 vCPUs (Intel Xeon).", "Together these used 10 vCPU-hours."]}}